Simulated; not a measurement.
{"formula": "InAsSe3", "space_group": "Cmc2_1", "property": "point defect", "of": {"defect": "interstitial Se"}, "method": {"name": "r²SCAN+rVV10 supercell at one k-point, searched from several starting structures in PBEsol, corrected for its size, and set against HSE06's band edges", "program": "VASP 6.6.1, with our DFT code for the band edges and the permittivity, and pydefect 0.10.1 for the correction"}, "notes": ["Charges from +4 to −2 were calculated, in a supercell of 50 atoms whose images lie 10.1 Å apart. There, at one mean-value k-point, away from Γ, VASP relaxed 24 defect structures with PBEsol, and then, with r²SCAN+rVV10, the best at each charge that the defect held. A relaxation stops, often at its first step in the second functional, once it is predicted to gain under 4 meV more in the first or 8 meV in the second, and that gain is counted. One that runs out of steps may have up to 50 meV left. The size correction (after Kumagai and Oba) uses a static permittivity of 11 to 65 by axis."], "caution": "Some of these results are doubtful; see the notes after them.", "structure": {"cell": {"a": 3.855, "b": 19.414, "c": 6.598}, "sites": [["In", "4a", 0, 0.162, 0], ["As", "4a", 0, 0.3522, 0.0001], ["Se", "4a", 0, 0.0791, 0.3424], ["Se", "4a", 0, 0.2502, 0.6535], ["Se", "4a", 0, 0.4164, 0.3236]], "relaxed_in": "r²SCAN+rVV10", "starting_structure": "a calculated one from the Alexandria database"}, "values": {"host_band_gap_eV": 1.22, "stable_charges": [2, 0], "transition_levels": [{"charges": "+2/0", "above_valence_band_eV": 0.34, "below_conduction_band_eV": 0.89}], "formation_energy_with_fermi_level_at_valence_band_top_eV": {"+4": 0.75, "+3": 0.68, "+2": 0.52, "+1": 1.13, "0": 1.19, "-2": 4.33}, "formation_energy_with_fermi_level_in_mid_gap_eV": 1.19, "growth_for_these_energies": {"favours_the_defect": "most", "chemical_potentials_from_elements_at_0_K_eV": {"Se": 0.0}, "in_equilibrium_with": ["elemental Se"]}, "opposite_growth": {"chemical_potentials_from_elements_at_0_K_eV": {"Se": -0.23}, "in_equilibrium_with": ["elemental As", "solid As₂Se₃ from the Materials Project"], "adds_to_formation_energy_eV": 0.23}, "capture_of_a_carrier": {"charge_before": 1, "captures": "hole", "zero_phonon_line_eV": 0.62, "relaxation_energy_eV": 0.54, "mean_phonon_energy_meV": null, "huang_rhys_factor": null, "classical_barrier_to_nonradiative_capture_eV": null, "emission_peak_if_radiative_eV": null, "emission_width_at_300_K_eV": null}}, "ground_state": {"method": "r²SCAN+rVV10", "program": "our DFT code", "energy_above_hull_meV_per_atom": 4, "magnetic_order": "none"}, "notes_on_the_results": {"notes": ["Aligned by the mean electrostatic potential, HSE06's valence-band top lies 0.13 eV below r²SCAN+rVV10's, and its conduction-band bottom 0.14 eV above r²SCAN+rVV10's, whose gap is 0.95 eV with the supercell's settings. Unless it is said below, a deep level stays put while those edges move, so its depth changes by that edge's shift.", "The level (+2/0) takes more than one electron at once (negative U), and there the charge +1 lies 0.28 eV higher. No negative state was found to be stable in the gap (though the crossing (0/−2) lies only 0.35 eV inside the conduction band).", "At a charge of 0, it has 2 Se at 2.35 to 2.83 Å and 1 As at 2.39 Å, and one Se atom has moved 1.1 Å away from it. At a charge of +2, it has 2 Se at 2.32 to 2.37 Å.", "At a charge of +4 it or the atoms near it can rearrange, but the best such structure that was found misses being stable by 0.23 eV where it comes nearest: it has 3 Se at 2.33 to 2.78 Å.", "These energies put the crystal 4 meV per atom above its competing phases of other formulas, which is within the functional's error, so it is taken as level with them, which narrows the chemical potentials' range or fixes them.", "At a charge of +1 the defect can capture a hole from the valence-band top, which frees 0.62 eV. The atoms then rearrange, by 41.8 amu^½ Å in mass-weighted distance, and give 0.54 eV to phonons, so the emission peaks at 0.08 eV. Of that relaxation, 0.12 eV is the correction for the cell's size, mostly for the ions' polarisation beyond it. The motion and its forces are only those within the cell. An atom moves by 1.5 Å or more, so that distance is too long if a like site lies nearer. By the forces that set off that motion, the phonons' mean energy is 7 meV, and so the Huang–Rhys factor is 82. That makes the band 0.14 eV wide at half its height in the cold, and 0.39 eV at 300 K. The two states' parabolas cross 0.00 eV up, which is the classical barrier to capture without light. Any error in HSE06's gap passes into these energies. This capture is at the level (+2/+1), 0.62 eV above the valence-band top and 0.60 eV below the conduction-band bottom. That isn't among the levels above, since the state at a charge of +1 misses being stable by 0.28 eV where it comes nearest. In that state, with one unpaired electron, it has 1 Se at 2.32 Å and 1 As at 2.45 Å, and one Se atom has moved 1.1 Å away from it. One pair of parabolas doesn't describe so long a move, so the phonons' energy, the Huang–Rhys factor and the barrier can't be trusted. By these energies so much of what the capture frees goes to phonons that it would hardly give light, so its peak and width are only for information. In our tests in GaN, this method's emission peaks were 0.15 to 0.9 eV too low.", "With the Fermi level at the valence-band top, the formation energy is 3.56 eV at a charge of −1. By these runs that charge is never stable, and in a larger cell the defect may not keep it.", "At a charge of +3, where it isn't stable, the last carriers may be the band's own, which only so small a cell holds near the defect. Each charge's spin was chosen at a k-point that splits degenerate levels, and in PBEsol unless another came close there, so a higher one may be the true one. Only its likeliest places were calculated, so a lower one may have been missed. Only the nearest neighbours are listed, so longer bonds may be left out.", "The remaining notes are on the crystal's structure and ground state.", "The crystal's relaxation moved far from the starting structure.", "At its size, the gap in r²SCAN+rVV10 is typically 20 to 40% too narrow, by our tests, and can be under half the real one."], "on_the_method": {"known_error": "This sort of defect wasn't checked systematically, but donors' levels deeper than 0.1 eV were 0.4 eV from measured ones on average, and anion vacancies' 0.6 eV; formation energies were 0.5 eV off for Schottky and Frenkel pairs, nearly all in halides, and a like calculation of neutral oxygen vacancies was 0.8 eV off."}}, "run_times": {"this_property": ["Our DFT code, r²SCAN single point, 2 runs (10 atoms): 11 s (36 k-points) and 25 s (144 k-points) on 4 vCPUs (AMD EPYC).", "Our DFT code, r²SCAN single point with band energies, 3 runs (10 atoms, 36 k-points): from 12 s (bands at 35 k-points) to 18 s (bands at 66 k-points) on 4 vCPUs (AMD EPYC), summing to 42 s.", "Our DFT code, HSE06 single point with band energies (10 atoms, 80 k-points, bands at 6 k-points): 5.1 min on 16 vCPUs (Intel Xeon).", "Our DFT code, r²SCAN single point with band energies (10 atoms, 135 k-points, bands at 4 k-points): 14 s on 4 vCPUs (Intel Xeon).", "Our DFT code, r²SCAN DFPT Γ-point phonons, permittivity and Born charges with their ground state (10 atoms, 135 k-points, 600-point k-mesh for the density and further k-points of its own for the field's response): 2.2 min on 16 vCPUs (Intel Xeon).", "pydefect, finite-size charge corrections, 26 runs: 2 to 3 s each on 4 vCPUs (AMD EPYC), summing to 58 s.", "Its runs, timed or not, include those on the perfect crystal, and any on an element, but not those behind its hull of competing phases."]}}